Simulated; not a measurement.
{"formula": "Be2MnCl6", "space_group": "C2/c", "property": "effective masses", "method": {"name": "r²SCAN+U without spin–orbit coupling or phonons, as the bare bands' conductivity masses, averaged over each edge's carriers at 300 K", "program": "The DFT code and BoltzTraP2 26.3.1"}, "notes": ["A carrier's mass is the harmonic mean over directions.", "The distance to the next band is the least at one k-point, among the states within 0.1 eV of the edge.", "The moments are held in their order, which a real crystal may have lost at 300 K. Another order, even of nearly the same energy, can halve or double a heavy mass.", "Values are capped at 50 mₑ. A heavier mass is only rough, and the interpolation's noise can make it far too light.", "These masses can depend strongly on the U, and with the same U two codes differed by a quarter in one of our tests. Real carriers in such a crystal may hop as small polarons, which are left out.", "Coordinates of k are in the reciprocal axes of the conventional cell.", "The remaining notes are on the crystal's structure and ground state.", "In our tests on five chlorides and bromides, the gap in r²SCAN with a U was up to 1.5 eV too narrow.", "r²SCAN+U can choose the wrong magnetic order, or give one to a crystal that really has none."], "caution": "Some of these results are doubtful; see the notes after them.", "values": {"electron_mass_mₑ": "over 50", "electron_masses_by_direction_mₑ": {"at 25° from [101]": "over 50", "along b": "over 50", "at 18° from [10−1]": "over 50"}, "electron_density_of_states_mass_mₑ": 25, "effective_density_of_conduction_states_at_300_K_per_cm3": 3.2e+21, "conduction_bottom_at": "zone-boundary point k = (0, 1, 0)", "distance_to_the_next_conduction_band_of_its_spin_eV": 0.05, "hole_mass_mₑ": 11, "hole_masses_by_direction_mₑ": {"at 29° from [101]": 9.9, "along b": 10, "at 14° from [10−1]": 13}, "hole_density_of_states_mass_mₑ": 6.4, "effective_density_of_valence_states_at_300_K_per_cm3": 4.1e+20, "valence_top_at": "zone-boundary point k = (0, 0, 0.5)", "distance_to_the_next_valence_band_of_its_spin_eV": 0.09}, "structure": {"cell": {"a": 12.631, "b": 12.507, "c": 5.839, "beta": 114.34}, "sites": [["Be", "8f", 0.2131, 0.0768, 0.3023], ["Mn", "4e", 0, 0.2911, 0.25], ["Cl", "8f", 0.1151, 0.4039, 0.5973], ["Cl", "8f", 0.1253, 0.2036, 0.0958], ["Cl", "8f", 0.1651, 0.062, 0.5944]], "relaxed_in": "r²SCAN+U (U = 1.7 eV on Mn)", "starting_structure": "a calculated one from the Alexandria database"}, "ground_state": {"method": "r²SCAN+U", "program": "dft", "energy_above_hull_meV_per_atom": 38, "magnetic_order": "antiferromagnetic"}, "notes_on_the_results": {"notes": ["The conduction band comes within 0.02 eV of its bottom at the zone-boundary point k = (0, 0, 0.5) too.", "Electrons, whose edge lies at the zone-boundary point k = (0, 1, 0): 140 mₑ at 25° from [101], 150 along b and 490 at 18° from [10−1], with a harmonic mean of 190. Their band comes within 0.02 eV of that edge at the zone-boundary point k = (0, 0, 0.5), where the gap counts as direct. Their density-of-states mass, with all bands and valleys, is 25.2 mₑ. At the edge's own wavevector, the next band of its spin lies 0.06 eV higher. Among the states within 0.1 eV of the edge, that vertical distance falls to about 0.05 eV."], "on_the_method": {"known_error": "We have no test on magnets or on bands as narrow as its electrons' and holes', whose masses depend strongly on the functional and the U, and whose real carriers often hop as small polarons."}}, "run_times": {"this_property": ["r²SCAN+U single point with band energies, 5 runs (18 atoms, 90 k-points, spin-polarised): from 24 s (bands at 1 k-point) to 2.9 min (bands at 320 k-points) on 16 vCPUs, summing to 8.0 min.", "BoltzTraP2, band interpolation and Boltzmann transport (18 atoms, 18 bands, 157 irreducible k-points): 5 s on 4 vCPUs (Intel Xeon).", "Together these used 2.1 vCPU-hours."]}}